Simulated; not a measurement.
{"series": "Zr(N(CH3)2)4* → Zr(CH3NCH2)(N(CH3)2)3* + H*, on the clean faces of conductors", "what_changes": "the face", "about": "These values are gathered from the members' own records, and the series may have further members that aren't given here. A pair of members is compared in the methods that have both. The methods disagree on it if two put it in opposite orders, each by more than any stated margin, and it's otherwise too close to tell if one is within that margin. Signs are counted likewise. A percentage is null where the mean size is within the margin. Agreement between methods doesn't show that they're right.", "quantities": [{"quantity": "the reaction's energy, in eV", "methods_and_checks": ["Plane-wave PAW DFT. rev-vdW-DF2 made the structures and vibrations, from starts that learned potentials proposed, and r²SCAN+rVV10, optB88-vdW and RPBE are single points on those structures. optB88-vdW is close kin to rev-vdW-DF2, so their agreement shows little, and RPBE has no dispersion, so it binds large fragments too weakly. A star marks what is adsorbed. Each fragment is alone in its cell on a clean face, where a film that grows is crowded and rough. Energies are electronic, with no zero-point energy unless they say so. Against 9 binding energies of H, O and small molecules on Ru, Rh and Ir, derived from measurements, the mean absolute error was 0.33 eV (29% of the mean size) in rev-vdW-DF2, 0.49 (43%) in r²SCAN+rVV10, 0.33 (29%) in optB88-vdW and 0.29 (25%) in RPBE. In rev-vdW-DF2, all of them were too strong. RPBE's error is mostly that of NH₃ and two alkanes, which it binds too weakly or not at all. In rev-vdW-DF2, 7 differences between them of over 0.2 eV (0.61 on average) were 25% off, and 100% had the right sign. So rev-vdW-DF2 missed our pass mark (0.2 eV and 25%, with differences under 50% off and 85% right in sign). Trends between faces are barely tested. No measured case had a halogen, a precursor or a large ligand, or was on Mo or a compound. In all 26 whole reactions that were checked against tabulated enthalpies (of metal halides, carbonyls and RuO₄), all four methods put the way from the gaseous precursor to the film too far uphill, by a mean 1.6 to 1.9 eV a molecule (47% to 57% of the mean size). Their spread doesn't show this error, and how it's shared among the steps is unknown."], "members": [{"member": "D0₂₃-ZrAl₃(110)", "rev-vdW-DF2": -0.27, "r²SCAN+rVV10": -0.31, "optB88-vdW": -0.25, "RPBE": -0.15}, {"member": "ZrSi₂(021)", "rev-vdW-DF2": -0.8, "r²SCAN+rVV10": -0.92, "optB88-vdW": -0.71, "RPBE": -0.51}], "agreement": {"margin": 0.05, "all methods but RPBE": {"on_each_member's_sign": {"agree": 2, "disagree": 0}, "on_each_pair's_order": {"agree": 1, "disagree": 0}}, "all methods": {"on_each_member's_sign": {"agree": 2, "disagree": 0}, "on_each_pair's_order": {"agree": 1, "disagree": 0}}, "r²SCAN+rVV10 against rev-vdW-DF2": {"on_each_member's_sign": {"agree": 2, "disagree": 0}, "on_each_pair's_order": {"agree": 1, "disagree": 0}, "mean_difference": -0.08, "mean_absolute_difference_as_percent_of_the_mean_size": 15.0, "mean_absolute_difference_in_changes_between_members_as_percent_of_their_mean_size": 15.1}, "optB88-vdW against rev-vdW-DF2": {"on_each_member's_sign": {"agree": 2, "disagree": 0}, "on_each_pair's_order": {"agree": 1, "disagree": 0}, "mean_difference": 0.055, "mean_absolute_difference_as_percent_of_the_mean_size": 10.3, "mean_absolute_difference_in_changes_between_members_as_percent_of_their_mean_size": 13.2}, "RPBE against rev-vdW-DF2": {"on_each_member's_sign": {"agree": 2, "disagree": 0}, "on_each_pair's_order": {"agree": 1, "disagree": 0}, "mean_difference": 0.205, "mean_absolute_difference_as_percent_of_the_mean_size": 38.3, "mean_absolute_difference_in_changes_between_members_as_percent_of_their_mean_size": 32.1}}}, {"quantity": "the barrier, as the rise from the reactants to the highest of them, the top and the products, in eV", "methods_and_checks": ["Plane-wave PAW DFT. rev-vdW-DF2 made the structures and vibrations, from starts that learned potentials proposed, and r²SCAN+rVV10, optB88-vdW and RPBE are single points on those structures. optB88-vdW is close kin to rev-vdW-DF2, so their agreement shows little, and RPBE has no dispersion, so it binds large fragments too weakly. A star marks what is adsorbed. Each fragment is alone in its cell on a clean face, where a film that grows is crowded and rough. Energies are electronic, with no zero-point energy unless they say so. Against 15 barriers of small molecules on Ru, Rh, Ir and NiAl, derived from measurements (three are those of functionals that match molecular beams, one of them RPBE), the mean absolute error was 0.41 eV (46% of the mean size) in rev-vdW-DF2, 0.50 (55%) in r²SCAN+rVV10, 0.35 (39%) in optB88-vdW and 0.16 (18%) in RPBE. On average rev-vdW-DF2 put the 7 from the gas 0.56 eV (77%) too low, the 5 splittings on the surface 0.29 eV (31%) too low and the 3 recombinations 0.28 eV (22%) too high. In rev-vdW-DF2, 29 differences between them of over 0.2 eV (0.87 on average) were 58% off, and 86% had the right sign. So rev-vdW-DF2 missed our pass mark (0.2 eV and 25%, with differences under 50% off and 85% right in sign). RPBE met it. Trends between faces are barely tested. No measured case had a halogen, a precursor or a large ligand, or was on Mo or a silicide. In all 26 whole reactions that were checked against tabulated enthalpies (of metal halides, carbonyls and RuO₄), all four methods put the way from the gaseous precursor to the film too far uphill, by a mean 1.6 to 1.9 eV a molecule (47% to 57% of the mean size). Their spread doesn't show this error, and how it's shared among the steps is unknown."], "members": [{"member": "D0₂₃-ZrAl₃(110)", "rev-vdW-DF2": 0.78, "r²SCAN+rVV10": 0.86, "optB88-vdW": 0.83, "RPBE": 0.92}, {"member": "ZrSi₂(021)", "rev-vdW-DF2": 0.91, "r²SCAN+rVV10": 0.95, "optB88-vdW": 1.05, "RPBE": 1.39}], "agreement": {"margin": 0.05, "all methods but RPBE": {"on_each_member's_sign": {"agree": 2, "disagree": 0}, "on_each_pair's_order": {"agree": 1, "disagree": 0}}, "all methods": {"on_each_member's_sign": {"agree": 2, "disagree": 0}, "on_each_pair's_order": {"agree": 1, "disagree": 0}}, "r²SCAN+rVV10 against rev-vdW-DF2": {"on_each_member's_sign": {"agree": 2, "disagree": 0}, "on_each_pair's_order": {"agree": 1, "disagree": 0}, "mean_difference": 0.06, "mean_absolute_difference_as_percent_of_the_mean_size": 7.1, "mean_absolute_difference_in_changes_between_members_as_percent_of_their_mean_size": 30.8}, "optB88-vdW against rev-vdW-DF2": {"on_each_member's_sign": {"agree": 2, "disagree": 0}, "on_each_pair's_order": {"agree": 1, "disagree": 0}, "mean_difference": 0.095, "mean_absolute_difference_as_percent_of_the_mean_size": 11.2, "mean_absolute_difference_in_changes_between_members_as_percent_of_their_mean_size": 69.2}, "RPBE against rev-vdW-DF2": {"on_each_member's_sign": {"agree": 2, "disagree": 0}, "on_each_pair's_order": {"agree": 1, "disagree": 0}, "mean_difference": 0.31, "mean_absolute_difference_as_percent_of_the_mean_size": 36.7, "mean_absolute_difference_in_changes_between_members_as_percent_of_their_mean_size": 261.5}}}]}